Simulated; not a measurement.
{"formula": "NaAg2Bi3S6", "space_group": "C2/m", "property": "refractive index and optical absorption", "method": {"name": "r²SCAN by independent particles, moved to HSE06's gap, without excitons, local fields, phonons or spin–orbit coupling", "program": "dft", "known_error": "In our tests on 54 crystals with direct gaps over 1.2 eV, it missed the refractive index measured below the gap by 3% on average, while Abbe numbers were about a quarter too high, and absorption near the edge was often only half the measured."}, "notes": ["If p, d or f levels of Bi form a band edge, spin–orbit coupling mixes them, which can brighten a weak or forbidden transition, though not one that parity forbids, and can shrink the spread between polarisations.", "The onsets share the error of HSE06's gap. In our tests on 56 compounds of Tl, Pb or Bi, HSE06 without spin–orbit coupling missed the measured gap by 0.5 eV on average, and was usually too wide.", "Coordinates of k are in the reciprocal axes of the conventional cell.", "The remaining notes are on the crystal's structure and ground state.", "r²SCAN puts Cu's and Ag's filled d levels too high, so such a compound's gap is typically 0.6 to 1.1 eV too narrow, and can close.", "With spin–orbit coupling a gap in r²SCAN is usually too narrow, so it needn't be nearer the real one than the gap without."], "caution": "Some of these results are doubtful; see the notes after them.", "structure": {"cell": {"a": 17.39, "b": 4.029, "c": 7.986, "beta": 102.53}, "sites": [["Na", "2a", 0, 0, 0], ["Ag", "4i", 0.3352, 0, 0.6709], ["Bi", "2c", 0, 0, 0.5], ["Bi", "4i", 0.3323, 0, 0.1701], ["S", "4i", 0.1685, 0, 0.0856], ["S", "4i", 0.1688, 0, 0.5803], ["S", "4i", 0.4987, 0, 0.7455]], "relaxed_in": "r²SCAN", "starting_structure": "a calculated one from the Alexandria database"}, "values": {"refractive_index_at_long_wavelengths": 3.4, "electronic_permittivity": 11.6, "refractive_index_at_589_nm": 4.23, "refractive_index_at_589_nm_by_polarisation": {"at 35° from a": 3.99, "at 48° from c": 4.33, "along b": 4.35}, "birefringence_at_long_wavelengths": 0.188, "birefringence_at_589_nm": 0.357, "abbe_number": null, "onset_of_direct_absorption_at_1_per_μm_eV": 2.05, "onset_above_band_gap_eV": 0.7, "onset_of_direct_absorption_at_10_per_μm_eV": 2.41, "direct_absorption_at_589_nm_per_μm": 1.9, "efficiency_of_an_ideal_solar_cell_0.5_μm_thick_by_direct_absorption_percent": 12.7}, "ground_state": {"method": "r²SCAN", "program": "dft", "energy_above_hull_meV_per_atom": 11, "magnetic_order": "none"}, "notes_on_the_results": {"notes": ["Every transition is moved up by 0.39 eV, which makes the least direct gap 1.94 eV, as in HSE06. The band gap in HSE06 is 1.35 eV, and without phonons nothing is absorbed between the two.", "The transition across r²SCAN's least direct gap, at a point near k = (0.5, 0, 0.36), is weak: its Kane energy 2|p|²/m is 0.04 eV, as a mean over polarisations. The first transition at that point whose mean Kane energy is 1 eV or more lies 0.50 eV higher.", "Some polarisation reaches 1 per μm at 2.02 eV, and at 2.23 eV all of them do, a spread of 0.21 eV. The first polarisation lies at 35° from a and the last along b, 90° apart.", "Up to 9 eV, the mean ε₂, smoothed by 0.1 eV, has a peak of 24 at 3.4 eV.", "Light of 589 nm lies above the direct gap, so the index there is the real part of a complex one, which we haven't tested and which can change fast with the wavelength. The mean index rises by 0.7841 from 656 to 486 nm, for an Abbe number of 4.1, which doesn't count, since the crystal absorbs at or near those wavelengths.", "Sunlight (AM1.5G) offers 34.6 mA/cm² above the band gap of 1.35 eV, of which a film 500 nm thick on a mirror, with no reflection at its front, absorbs 13.4 by direct transitions. With only the radiative loss of a perfect absorber with that gap, a film's efficiency would be 12.7%. With so indirect a gap a real film also absorbs with a phonon's help, as silicon does, and could be far more efficient.", "Spin–orbit coupling, which is left out, narrows the least direct gap by 0.44 eV, and may move the onsets by as much. The absorption at 589 nm could then be much stronger. A solar cell's efficiency could be far from this one."]}, "run_times": {"this_property": ["HSE06 single point with band energies (12 atoms, 64 k-points, bands at 11 k-points): 45 s on 16 vCPUs (Intel Xeon).", "r²SCAN single point with independent-particle optics (12 atoms, 80 k-points, 116 bands, k·p interpolation between the k-points): 95 s on 4 vCPUs (Intel Xeon).", "r²SCAN single point with independent-particle optics (12 atoms, 80 k-points, 1 k-point for the optics, 21 empty bands): 34 s on 4 vCPUs (Intel Xeon).", "Together these used 21 vCPU-minutes."]}}